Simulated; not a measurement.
{"formula": "K3Ag", "space_group": "Fm-3m", "property": "plasma frequency and Fermi velocity", "method": {"name": "r²SCAN", "program": "The DFT code and BoltzTraP2 26.3.1", "known_error": "In our tests on 28 metals, its plasma frequencies missed the measured ones by 13% in the median and were mostly too high, most of all in the magnets Fe and FeSn, at 1.7 and 2.6 times the measured."}, "notes": ["BoltzTraP2 interpolated the bands from 120 irreducible k-points. The sums over the Fermi surface are at 300 K, without spin–orbit coupling. The plasma frequency is Drude's, unscreened. All electrons are taken to have one mean free path λ, which isn't calculated. Correlations that make electrons heavier are left out."], "caution": "The crystal's structure or ground state is in some doubt; see the notes after the results.", "values": {"plasma_frequency_eV": 2.93, "rms_fermi_velocity_1e5_m_per_s": 5.95, "resistivity_times_mean_free_path_1e-16_ohm_m2": 34.3}, "structure": {"cell": {"a": 8.923}, "sites": [["K", "4a", 0, 0, 0], ["K", "8c", 0.25, 0.25, 0.25], ["Ag", "4b", 0.5, 0.5, 0.5]], "relaxed_in": "r²SCAN", "starting_structure": "a calculated one from the Materials Cloud three-dimensional crystals database, as copied in the data set Massive Atomic Diversity"}, "ground_state": {"method": "r²SCAN", "program": "dft", "energy_above_hull_meV_per_atom": 165, "magnetic_order": "none"}, "notes_on_the_results": {"notes": ["On their own k-mesh, these sums have 0.41 states per eV and atom at the Fermi level.", "The remaining notes are on the crystal's structure and ground state.", "Another structure of this formula, one from OQMD in space group Cmcm, lies 93 meV per atom below the crystal."]}, "run_times": {"this_property": ["r²SCAN single point with band energies, 5 runs (4 atoms, 7×7×7 k-mesh): from 9 s (bands at 22 k-points) to 28 s (bands at 320 k-points) on 4 vCPUs (AMD EPYC), summing to 74 s.", "BoltzTraP2, band interpolation and Boltzmann transport, 3 runs (4 atoms, 3 bands): from 4 s (56 irreducible k-points) to 5 s (120 irreducible k-points) on 4 vCPUs (Intel Xeon), summing to 14 s.", "Together these used 5.9 vCPU-minutes."]}}